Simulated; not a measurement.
{"formula": "BN", "space_group": "P-6m2", "property": "effective masses", "method": {"name": "r²SCAN+rVV10 without spin–orbit coupling or phonons, as the bare bands' conductivity masses, averaged over each edge's carriers at 300 K", "program": "The DFT code and BoltzTraP2 26.3.1", "known_error": "In our tests against HSE06 with spin–orbit coupling, r²SCAN's mean masses were 8% off for the electrons of 12 semiconductors and 13% off for the holes of nine, which were mostly too light."}, "notes": ["A carrier's mass is the harmonic mean over directions.", "The distance to the next band is the least at one k-point, among the states within 0.1 eV of the edge.", "The remaining notes are on the crystal's structure and ground state.", "The gap in r²SCAN+rVV10 is typically 20 to 30% too narrow, by our tests."], "structure": {"cell": {"a": 2.5, "c": 6.508}, "sites": [["B", "1a", 0, 0, 0], ["B", "1d", "1/3", "2/3", 0.5], ["N", "1b", 0, 0, 0.5], ["N", "1e", "2/3", "1/3", 0]], "relaxed_in": "r²SCAN+rVV10", "starting_structure": "a calculated one from the Alexandria database"}, "values": {"electron_mass_mₑ": 0.73, "electron_masses_by_direction_mₑ": {"in the ab plane": 0.52, "along c": 4.3}, "electron_density_of_states_mass_mₑ": 4.1, "effective_density_of_conduction_states_at_300_K_per_cm3": 2.1e+20, "conduction_bottom_at": "M", "distance_to_the_next_conduction_band_eV": 0.64, "hole_mass_mₑ": 1.9, "hole_masses_by_direction_mₑ": {"in the ab plane": 1.3, "along c": 12}, "hole_density_of_states_mass_mₑ": 7.3, "effective_density_of_valence_states_at_300_K_per_cm3": 4.9e+20, "valence_top_at": "H", "distance_to_the_next_valence_band_eV": 0.12}, "ground_state": {"method": "r²SCAN+rVV10", "program": "dft", "energy_above_hull_meV_per_atom": 0, "magnetic_order": "none"}, "run_times": {"this_property": ["r²SCAN+rVV10 single point with band energies, 6 runs (4 atoms, 324 k-points): from 5 s (bands at 120 k-points) to 8 s (bands at 320 k-points) on 4 vCPUs (AMD EPYC), summing to 37 s.", "BoltzTraP2, band interpolation and Boltzmann transport (4 atoms, 4 bands, 592 irreducible k-points): 23 s on 4 vCPUs (Intel Xeon).", "Together these used 4.0 vCPU-minutes."]}}